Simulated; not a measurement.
{"material": "amorphous In₇₉Sn₁₅Zn₆ oxide", "family": "amorphous oxide semiconductors", "design": {"base": "In", "second": "Sn", "second_percent": 15, "third": "Zn", "third_percent": 6, "fourth": null, "fourth_percent": 0}, "nominal_atomic_percent": {"In": 31.04, "O": 60.71, "Sn": 5.89, "Zn": 2.36}, "method": "One cell of this glass, which learned potentials quenched from the melt and DFT then relaxed. One cell's values scatter about the glass's. Springs kept the hot anions from pairing. So fast a quench leaves more disorder than a real glass has, and the composition may really crystallise or unmix. VASP then calculated the cells in r²SCAN+rVV10 at one k-point, without spin. A cell counts as relaxed if no force is over 0.15 eV/Å. A learned potential proposes how the ions follow a strain or a field, and directions in which it slides are pinned. That can leave one cell's modulus a fifth too high. The moduli are Voigt's averages, an upper bound. Neighbours are counted within 1.32 times the cation's usual distance to its three nearest anions, and their means are over the cations. The mean bond length averages each kind of bond's median. The formation energy is from the elements' crystals and molecules, whose runs had their own cutoff and k-meshes, with no correction. The electrons' responses are plain r²SCAN's. ε∞ is from our DFT code, by perturbation theory on a 3×3×3 mesh, with the cells as VASP had relaxed them. The ions' part of κ is VASP's, with Born charges from a finite field at one k-point. The spectrum is VASP's, of independent electrons on a 3×3×3 mesh, with the empty bands raised by HSE06's shift. Tauc's line is fitted where α is 30,000 to 200,000 per cm, and no gap is given where it ends well below the cells' lowest transitions. The index is at 633 nm, from our DFT code's ε∞, with that spectrum's dispersion.", "check_against_measurements": {"summary": "Against measurements on dense films and bulk glasses of oxides and oxynitrides, this method's mean error, and its root-mean-square error in a change, were: density 1% low and 5% (45 cases); Young's modulus 18% low and 21% (29 cases); index 1% high and 3% (34 cases); dielectric constant κ 3% low and 37% (76 cases); Tauc gap 13% low and 23% (31 cases, and 1 with no value). Over amorphous materials of all sorts, they were 1% high and 2% for 50 bond lengths, and 1% high and 13% for 53 coordination numbers. No formation energy or thermal conductivity was compared. Those cases had ε∞ from VASP's finite field at one k-point, so the index and κ with our DFT code's ε∞ haven't been compared with measurements.", "properties": {"density": {"bar": "met", "least_change_taken_as_resolved": "12%"}, "Young's modulus": {"bar": "missed, with an error in a change of 21% (23% among films), against a bar of 11% and 64% for predicting no change", "least_change_taken_as_resolved": "26%"}, "refractive index": {"bar": "missed, with an error in a change of 4.1% among films, against a bar of 3.5% and 19% for predicting no change", "least_change_taken_as_resolved": "7%"}, "dielectric constant κ": {"bar": "missed, with an error in a change of 37% (45% among films), against a bar of 15% and 90% for predicting no change", "least_change_taken_as_resolved": "57%"}, "mean bond length": {"bar": "missed, with an error in a change of 2.7% among films, against a bar of 2% and 22% for predicting no change", "least_change_taken_as_resolved": "4%"}, "mean coordination number": {"bar": "missed, with an error in a change of 13% (15% among films), against a bar of 10% and 69% for predicting no change", "least_change_taken_as_resolved": "17%"}}}, "atoms_in_the_cell": {"In": 32, "O": 62, "Sn": 6, "Zn": 2}, "density_g_per_cm3": 6.95, "youngs_modulus_gpa": 96.973, "mean_coordination": 5.675, "mean_bond_length_angstrom": 2.149, "formation_energy_ev_per_atom": -1.779, "static_dielectric_constant": 18.727, "refractive_index": 2.225, "bulk_modulus_gpa": 127.675, "shear_modulus_gpa": 35.304, "electronic_dielectric_constant": 4.624, "hse06_gap_between_levels_at_gamma_ev": 1.727, "failures": [], "structure_from_the_learned_potential": {"cubic_cell_side_angstrom": 10.978, "positions_angstrom": {"In": [[7.858, 5.483, 8.838], [9.434, 8.309, 9.703], [1.792, 2.724, 8.068], [8.643, 2.944, 3.506], [6.967, 10.36, 8.409], [6.922, 8.152, 6.431], [0.521, 10.906, 10.313], [5.44, 2.912, 9.182], [10.324, 4.467, 6.67], [2.087, 6.302, 6.601], [10.074, 7.984, 6.619], [10.342, 0.396, 7.112], [7.918, 8.083, 3.442], [4.865, 6.604, 8.361], [3.148, 7.349, 0.424], [2.334, 10.557, 2.124], [4.662, 7.679, 3.824], [2.056, 9.683, 4.925], [0.437, 5.449, 9.773], [2.997, 3.809, 0.141], [10.625, 5.643, 3.764], [8.966, 5.584, 0.939], [6.434, 10.876, 3.412], [4.015, 2.146, 2.776], [5.699, 5.15, 2.491], [1.333, 2.222, 4.867], [4.401, 10.671, 10.57], [10.078, 10.901, 4.115], [8.381, 10.946, 0.996], [4.988, 4.251, 5.725], [6.572, 8.334, 0.387], [4.502, 0.878, 6.305]], "O": [[9.545, 9.846, 5.848], [8.59, 3.619, 7.685], [2.829, 7.44, 8.42], [2.486, 1.01, 3.667], [5.584, 8.569, 7.934], [8.38, 8.752, 7.878], [5.654, 2.713, 7.137], [6.917, 3.488, 5.042], [5.192, 1.229, 4.287], [7.906, 6.895, 10.554], [2.984, 2.338, 6.348], [3.991, 0.603, 1.334], [0.073, 1.495, 8.895], [2.537, 10.549, 9.546], [0.554, 9.525, 3.19], [6.439, 7.263, 2.182], [0.864, 3.514, 10.637], [3.875, 5.283, 7.077], [7.253, 2.567, 10.155], [9.251, 4.515, 4.803], [1.129, 6.505, 2.53], [1.283, 8.418, 6.444], [6.363, 10.172, 1.417], [5.854, 5.989, 4.476], [0.064, 6.27, 5.786], [8.505, 10.061, 3.003], [2.172, 3.523, 2.057], [3.457, 9.302, 3.451], [4.17, 4.02, 3.802], [6.25, 8.96, 4.524], [3.393, 2.721, 9.436], [0.139, 2.55, 6.584], [8.464, 7.263, 5.257], [5.438, 0.638, 9.123], [3.008, 6.648, 4.712], [1.103, 4.752, 7.913], [5.804, 5.057, 9.496], [3.307, 10.172, 6.596], [9.508, 7.098, 2.491], [0.755, 0.242, 5.52], [8.505, 1.028, 8.085], [7.518, 1.555, 2.302], [7.824, 9.752, 10.263], [1.254, 0.936, 0.942], [9.876, 6.536, 8.344], [0.137, 9.607, 8.621], [1.854, 8.882, 0.812], [3.913, 6.283, 2.105], [10.153, 4.218, 2.09], [4.653, 8.521, 10.643], [2.494, 5.701, 10.483], [8.812, 1.473, 5.105], [6.798, 6.075, 7.118], [9.348, 4.449, 10.093], [10.155, 9.587, 0.496], [6.508, 0.215, 6.481], [7.541, 4.389, 2.002], [10.642, 6.944, 0.053], [10.609, 1.84, 3.195], [9.657, 1.563, 0.262], [1.256, 4.31, 4.506], [4.918, 3.452, 1.2]], "Sn": [[0.274, 2.631, 1.402], [9.172, 2.475, 9.462], [2.218, 9.285, 8.052], [2.565, 5.231, 3.301], [7.484, 2.063, 6.451], [0.159, 8.156, 1.681]], "Zn": [[6.801, 2.802, 0.998], [7.576, 5.416, 5.365]]}}, "structure_relaxed_by_dft": {"cubic_cell_side_angstrom": 10.959, "positions_angstrom": {"In": [[7.836, 5.469, 8.816], [9.412, 8.293, 9.677], [1.777, 2.711, 8.076], [8.628, 2.935, 3.509], [6.952, 10.331, 8.37], [6.888, 8.093, 6.414], [0.514, 10.871, 10.302], [5.429, 2.905, 9.17], [10.297, 4.498, 6.695], [2.086, 6.29, 6.583], [10.055, 7.977, 6.601], [10.308, 0.41, 7.087], [7.904, 8.071, 3.431], [4.83, 6.596, 8.386], [3.129, 7.339, 0.403], [2.345, 10.546, 2.113], [4.663, 7.672, 3.784], [2.069, 9.678, 4.915], [0.445, 5.426, 9.761], [3.003, 3.788, 0.148], [10.612, 5.64, 3.758], [8.948, 5.569, 0.933], [6.436, 10.862, 3.442], [4.012, 2.148, 2.782], [5.7, 5.133, 2.488], [1.33, 2.232, 4.877], [4.378, 10.671, 10.525], [10.076, 10.881, 4.103], [8.357, 10.927, 0.998], [5.004, 4.286, 5.727], [6.553, 8.326, 0.382], [4.494, 0.892, 6.312]], "O": [[9.53, 9.828, 5.834], [8.553, 3.603, 7.673], [2.805, 7.432, 8.446], [2.477, 1.012, 3.664], [5.56, 8.541, 7.925], [8.352, 8.705, 7.858], [5.645, 2.732, 7.124], [6.911, 3.473, 5.008], [5.175, 1.23, 4.289], [7.895, 6.885, 10.531], [2.965, 2.331, 6.362], [3.982, 0.636, 1.307], [0.059, 1.47, 8.885], [2.517, 10.569, 9.5], [0.561, 9.502, 3.189], [6.436, 7.235, 2.165], [0.872, 3.485, 10.602], [3.863, 5.286, 7.079], [7.234, 2.548, 10.142], [9.26, 4.494, 4.803], [1.144, 6.51, 2.517], [1.288, 8.407, 6.428], [6.347, 10.14, 1.446], [5.865, 5.994, 4.465], [0.075, 6.278, 5.762], [8.498, 10.041, 3.005], [2.171, 3.515, 2.061], [3.465, 9.297, 3.43], [4.172, 4.023, 3.807], [6.237, 8.942, 4.523], [3.392, 2.699, 9.426], [0.117, 2.565, 6.587], [8.462, 7.246, 5.239], [5.415, 0.636, 9.063], [3.028, 6.646, 4.705], [1.121, 4.747, 7.905], [5.788, 5.054, 9.501], [3.31, 10.16, 6.593], [9.494, 7.085, 2.477], [0.765, 0.247, 5.524], [8.475, 1.018, 8.08], [7.507, 1.545, 2.316], [7.795, 9.749, 10.236], [1.237, 0.925, 0.949], [9.833, 6.46, 8.282], [0.121, 9.552, 8.618], [1.844, 8.885, 0.787], [3.914, 6.274, 2.083], [10.163, 4.234, 2.079], [4.636, 8.512, 10.61], [2.496, 5.673, 10.463], [8.806, 1.459, 5.108], [6.763, 6.025, 7.088], [9.333, 4.431, 10.08], [10.117, 9.57, 0.508], [6.502, 0.221, 6.445], [7.544, 4.372, 2.009], [10.637, 6.943, 0.025], [10.586, 1.846, 3.195], [9.629, 1.562, 0.276], [1.271, 4.319, 4.511], [4.92, 3.452, 1.202]], "Sn": [[0.276, 2.628, 1.403], [9.149, 2.46, 9.453], [2.206, 9.271, 8.036], [2.572, 5.232, 3.293], [7.474, 2.071, 6.442], [0.16, 8.146, 1.673]], "Zn": [[6.789, 2.784, 1.007], [7.593, 5.4, 5.341]]}}, "run_times": ["r²SCAN response to a field in our DFT code, 4 runs (99 to 102 atoms): 30 to 38 s each on one H100."]}